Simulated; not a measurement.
{"formula": "K2CrCl3F", "space_group": "Immm", "property": "relaxed structure and formation energy", "method": {"name": "r²SCAN+U (U = 1 eV on Cr)", "program": "dft", "known_error": "On oxides and halides with a U in our tests, it missed measured formation enthalpies by 0.03 eV per atom and volumes by 1% on average. Its competing phases and elements may have used any of our builds. Put on one zero, their energies agreed within 0.13 meV per atom in nine of ten, but about one magnetic run in fifty ended in another state."}, "notes": ["A learned potential took the relaxation's first steps, and DFT finished it. No distortion of lower symmetry was looked for, except any that an order of spins or orbitals brings, so the crystal may be unstable against one.", "The hull is built from a list of measured and predicted phases of these elements, in the same method. Most of those were relaxed by a learned potential and then loosely by DFT, which in a few left the potential's cell as it was.", "The energies of the metals with a U, and of O₂, F₂ and Cl₂, each have a shift that is fitted to measured formation enthalpies.", "In our tests on fluorides of Cr and Co, the method favoured the metal's higher valence by about 0.2 eV per metal atom, which bears on the energy above the hull.", "A label such as Cl1 counts that element's sites, in the structure's order.", "The formation energy is relative to bcc K, Cr's fitted energy, Cl₂'s fitted energy and F₂'s fitted energy.", "Our list of phases has no other structure of this formula, so none was compared.", "Its gap is called direct or indirect in the zone of the magnetic cell, which is twice as large as the crystal's primitive cell and folds its bands.", "In our tests on five chlorides and bromides, the gap in r²SCAN with a U was up to 1.5 eV too narrow. We have tested no fluoride, whose gap may be several eV too narrow.", "r²SCAN+U can choose the wrong magnetic order, or give one to a crystal that really has none."], "caution": "Some of these results are doubtful; see the notes after them.", "values": {"formation_energy_eV_per_atom": -2.153, "energy_above_hull_meV_per_atom": 5, "band_gap_eV": 1.12, "gap_is_direct": false, "least_direct_gap_eV": 1.66, "density_g_per_cm3": 2.57, "volume_Å3_per_atom": 23.59, "magnetic_order": "antiferromagnetic", "kind_of_order_is_decided_in_this_method": true, "net_moment_μB_per_formula_unit": 0.0, "dimensions_of_bonding": 3, "is_polar": false, "nearest_neighbours_Å": {"Cr–F": 1.99, "Cr–Cl": 2.54, "K–Cl": 3.13}, "neighbours": {"K": "7 Cl (1 at 3.13, 2 at 3.14 and 4 at 3.23 Å)", "Cr": "2 F at 1.99 Å (180° apart) and 4 Cl (2 at 2.54 and 2 at 2.61 Å) [CrF₂Cl₄ octahedron]", "Cl1": "2 Cr at 2.54 Å (180° apart) and 4 K at 3.14 Å", "Cl2": "1 Cr at 2.61 Å and 5 K (1 at 3.13 and 4 at 3.23 Å)", "F": "2 Cr at 1.99 Å (180° apart)"}, "shortest_distances_of_other_pairs_Å": {"K–F": 3.51, "K–K": 3.99, "Cr–Cr": 3.99}, "lowest_mixture_of_other_formulas": [{"formula": "KCrCl3", "space_group": "P2_1/c", "share_of_atoms": 0.5, "formation_energy_eV_per_atom": -1.737, "structure_is_from": "our own calculations"}, {"formula": "KCl", "space_group": "Fm-3m", "share_of_atoms": 0.257, "formation_energy_eV_per_atom": -2.226, "structure_is_from": "the Materials Project"}, {"formula": "K2CrF5", "space_group": "Pnma", "share_of_atoms": 0.229, "formation_energy_eV_per_atom": -3.136, "structure_is_by_analogy": true}, {"formula": "Cr", "share_of_atoms": 0.014}], "energy_above_that_mixture_meV_per_atom": 5}, "structure": {"cell": {"a": 3.985, "b": 5.074, "c": 16.335}, "sites": [["K", "4i", 0, 0, 0.3515], ["Cr", "2a", 0, 0, 0], ["Cl", "2d", 0.5, 0, 0.5], ["Cl", "4i", 0, 0, 0.16], ["F", "2b", 0, 0.5, 0.5]], "relaxed_in": "r²SCAN+U (U = 1 eV on Cr)", "before_relaxation": {"source": "a calculated one from the Alexandria database", "space_group": "Immm", "cell": {"a": 4.077, "b": 5.174, "c": 16.462}, "sites": [["K", "4i", 0, 0, 0.3518], ["Cr", "2a", 0, 0, 0], ["Cl", "2d", 0.5, 0, 0.5], ["Cl", "4i", 0, 0, 0.1595], ["F", "2b", 0, 0.5, 0.5]]}}, "notes_on_the_results": {"notes": ["Through its 4 Cl and 2 F, Cr shares corners with 4 Cr (Cr–F/Cl–Cr 180°). That count leaves out K.", "The lowest calculated mixture of competing phases rests on the fitted energy of Cr, with which that metal's compounds are usually off by 0.1 eV for each of its atoms, and seldom by over 0.3. Alloys and other metal-rich compounds of Cr are left out in r²SCAN+U, and one of them might lower the mixture.", "Occupations of the d shells' natural orbitals, out of 1 for each spin, with U = 1 eV on Cr: Cr, majority 0.99 × 3, 0.97, 0.19 and minority 0.12, 0.09, 0.05 × 2, 0.03.", "The electrons with a U may settle in several states, and this is the lowest that a search found in this cell."]}, "run_times": {"relaxation_and_ground_state": ["The learned potential PET-OMat, first guess at the structure, which DFT may not use (7 atoms): 8 s on 4 vCPUs (Intel Xeon).", "r²SCAN+U single point, 11 runs (spin-polarised): from 9 s (7 atoms, 80 k-points, light settings) to 43 s (7 atoms, 288 k-points) on 4 vCPUs (Intel Xeon), summing to 3.1 min.", "r²SCAN+U single point, 3 runs (14 atoms, spin-polarised): from 8 s (64 k-points, light settings) to 25 s (144 k-points) on 16 vCPUs (Intel Xeon), summing to 44 s.", "r²SCAN+U search for the lowest filling of the orbitals, 2 runs (spin-polarised, light settings): 8 s (7 atoms, 15 k-points) and 14 s (14 atoms, 9 k-points) on 4 vCPUs (Intel Xeon).", "r²SCAN+U relaxation (7 atoms, 144 k-points, spin-polarised, 6 steps): 9 s on 16 vCPUs (Intel Xeon).", "r²SCAN+U single point with band energies, 2 runs (14 atoms, 144 k-points, spin-polarised): 17 s (bands at 65 k-points) and 18 s (bands at 44 k-points) on 16 vCPUs (Intel Xeon).", "Together these used 38 vCPU-minutes."]}}